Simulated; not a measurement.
{"material": "PdZn on ZnO(10-10)", "family": "contacts to zinc oxide and gallium oxide", "design": {"semiconductor": "ZnO", "face": "(10-10)", "contact": "PdZn"}, "name": "PdZn on ZnO(10-10)", "semiconductor": "ZnO", "semiconductor_face": "(10-10)", "contact": "PdZn", "contact_structure": "relaxed from COD 1538775", "contact_space_group": "P4/mmm", "spin": "none, so any magnetic order is left out", "terminating_element": null, "segregated_element": null, "method": "Periodic cells of alternating semiconductor and contact, each with two interfaces and its own orientation of the contact, which takes the strain. The learned potential PET-MAD chose each cell's endings and arrangement. Our DFT code then relaxed all but the semiconductor's middle in r²SCAN (PAW, 480 eV). A barrier joins r²SCAN's Fermi level to the bulk's HSE06 band edges through the electrostatic potential in that middle, with spin–orbit coupling in the valence edge. It and the interface energy are means of the cell's two interfaces. The interface energy is against the bulk semiconductor and the strained contact, whose strain energy is the learned potential's, at the chemical potentials given, which are in the middle of any range that is left free, and against the pure element for any added atoms. That with no reservoir has each cell at the potentials that favour it least, of those that the two crystals allow. A relaxation has settled once its forces are under 0.12 eV/Å and the next step promises under 0.03 eV, or once they are under 0.35 eV/Å and two steps have gained under 0.03 eV.", "check_against_measurements": {"summary": "This method failed its comparison with measurements on such contacts. Against published electron barriers of 28 contacts on ZnO and β-Ga₂O₃, it was 0.57 eV off (root mean square), and 0.28 eV too low on average. The difference between two contacts was 0.75 eV off, which is worse than the 0.25 eV of predicting none, as it makes barriers vary with the metal far more than measured ones do. Compounds and interface energies are unchecked. That comparison came before the search was made to favour stoichiometric faces, and a rerun of most of its cases was still worse than predicting none. The calculated gaps of ZnO and β-Ga₂O₃ are only 2.50 and 4.19 eV, against a measured 3.35 (as quoted in Allen's thesis, University of Canterbury, 2008) and 4.88 (as quoted by Mock et al., Physical Review B 96, 245205, 2017), so hole barriers are probably too low. So these values are this method's, and aren't known to be a real contact's.", "properties": {}}, "notes": ["every interface is clean and at 0 K; the search lets the outer 3 to 4 Å of each crystal mix, which for a reactive metal can take up most or all of the contact, as that may be only 11 Å thick", "the search is short and can miss the lowest arrangement, and the barriers have no image lowering or band bending", "the k-mesh is shifted to leave out the zone's centre, so states at a band's very edge aren't sampled; a negative barrier means that the Fermi level lies in the band, and its size is rough", "VASP supplied the band edges' small steps from the k-mesh to the true extrema, and the spin–orbit shift", "in choosing the cells, any more or less O than a stoichiometric face has was priced at whichever end of the semiconductor's range of chemical potentials favours it least"], "caution": "Some of these results are doubtful; see the notes after them.", "electron_barrier_eV": 0.24, "hole_barrier_eV": 2.26, "hse06_band_gap_eV": 2.5, "interface_energy_J_per_m2": 1.44, "interface_energy_with_no_reservoir_J_per_m2": 1.53, "values_are": "means over the cells", "cells_without_a_result": 0, "barrier_standard_error_eV": 0.16, "barrier_standard_error_is": "from the 0.27 eV by which such a contact's cells usually scatter", "chemical_potentials_against_the_elements_eV": {"Zn": -0.6, "O": -2.67, "Pd": -0.6}, "cells": [{"contact_face": "(110)", "contact_strains_percent": [0.2, -1.1], "area_angstrom2": 67.7, "formula": "O64Pd35Zn99", "electron_barrier_eV": 0.32, "hole_barrier_eV": 2.18, "interface_energy_J_per_m2": 1.48, "k_mesh": [6, 2, 1], "largest_force_eV_per_angstrom": 0.072, "relaxation_settled": true, "thickest_mixed_layer_angstrom": 0.0, "contact_atoms": 70, "contact_atoms_over_3.6_angstrom_from_the_semiconductors": 50, "structure_from_the_learned_potential": {"lattice_angstrom": [[0.0, 5.226, 0.0], [-12.955, 0.0, 0.0], [5.806, -0.508, 37.23]], "species": ["Zn", "Zn", "Zn", "Pd", "Zn", "Pd", "Pd", "Pd", "Zn", "Pd", "Pd", "Pd", "Zn", "Pd", "Pd", "Zn", "Pd", "Zn", "Zn", "Zn", "O", "O", "Zn", "Zn", "O", "O", "Zn", "Zn", "Zn", "O", "Zn", "O", "Zn", "O", "O", "Zn", "O", "Zn", "O", "Zn", "O", "O", "Zn", "Zn", "O", "O", "O", "O", "Zn", "Zn", "Zn", "Zn", "Zn", "O", "Zn", "O", "Zn", "O", "Zn", "O", "Zn", "O", "Zn", "O", "Zn", "O", "Zn", "O", "Zn", "O", "Zn", "O", "Zn", "O", "Zn", "O", "Zn", "O", "Zn", "O", "Zn", "O", "Zn", "O", "Zn", "O", "Zn", "O", "Zn", "O", "Zn", "O", "Zn", "O", "Zn", "O", "Zn", "O", "Zn", "O", "Zn", "O", "Zn", "O", "Zn", "O", "Zn", "O", "Zn", "O", "Zn", "O", "Zn", "O", "Zn", "O", "Zn", "Zn", "Zn", "Zn", "O", "O", "O", "O", "Zn", "Zn", "O", "O", "Zn", "Zn", "O", "O", "Zn", "O", "O", "Zn", "O", "Zn", "O", "Zn", "Zn", "Zn", "O", "O", "Zn", "Zn", "O", "O", "Zn", "Zn", "Zn", "Pd", "Zn", "Pd", "Pd", "Zn", "Pd", "Pd", "Pd", "Zn", "Pd", "Pd", "Pd", "Zn", "Pd", "Zn", "Zn", "Zn", "Zn", "Zn", "Zn", "Zn", "Zn", "Pd", "Pd", "Pd", "Pd", "Pd", "Zn", "Zn", "Zn", "Zn", "Zn", "Pd", "Pd", "Pd", "Pd", "Pd", "Zn", "Zn", "Zn", "Zn", "Zn", "Pd", "Pd", "Pd", "Pd", "Pd"], "cartesian_positions_angstrom": [[-9.411, 0.468, -14.622], [-4.252, 4.738, -14.526], [-1.658, 1.54, -14.53], [-11.987, 1.107, -14.571], [-12.021, 3.686, -14.503], [-4.206, 2.151, -14.505], [-1.704, 4.135, -14.521], [-6.84, 5.11, -14.496], [-6.842, 2.543, -14.408], [-9.445, 3.071, -14.461], [-10.675, 4.855, -12.611], [-0.36, 2.572, -12.582], [-0.325, 5.235, -12.557], [-8.26, 1.259, -12.523], [-2.98, 0.545, -12.51], [-5.589, 1.137, -12.496], [-5.415, 3.764, -12.46], [-8.156, 3.836, -12.265], [-2.843, 3.156, -12.139], [-10.76, 2.216, -12.125], [-1.712, 3.214, -10.336], [-11.293, 3.126, -10.333], [-1.68, 5.22, -10.293], [-4.781, 5.238, -10.269], [-8.09, 3.339, -10.27], [-4.827, 3.274, -10.238], [-11.334, 5.127, -10.185], [-8.09, 0.111, -10.165], [-0.044, 2.56, -9.452], [-0.028, 0.567, -9.372], [-6.459, 2.666, -9.377], [-6.421, 0.677, -9.335], [-9.667, 2.62, -9.315], [-9.745, 0.635, -9.27], [-3.225, 0.628, -9.255], [-3.266, 2.595, -9.264], [-0.004, 3.204, -7.569], [-0.013, 5.185, -7.469], [-6.481, 3.256, -7.485], [-6.463, 5.233, -7.456], [-9.719, 3.24, -7.464], [-3.234, 3.238, -7.426], [-3.238, 5.208, -7.39], [-9.72, 5.214, -7.393], [-8.086, 0.638, -6.536], [-11.365, 0.618, -6.54], [-1.598, 0.621, -6.528], [-4.863, 0.64, -6.519], [-11.36, 2.602, -6.559], [-1.591, 2.602, -6.539], [-8.087, 2.621, -6.532], [-4.877, 2.619, -6.522], [-4.86, 0.004, -4.647], [-4.86, 3.253, -4.665], [-1.617, -0.001, -4.649], [-1.614, 3.245, -4.682], [-11.34, -0.001, -4.656], [-11.339, 3.242, -4.695], [-8.094, 0.006, -4.656], [-8.097, 3.253, -4.673], [-6.478, 2.62, -3.74], [-6.478, 0.64, -3.74], [-3.239, 2.62, -3.74], [-3.239, 0.64, -3.74], [0.0, 2.62, -3.74], [0.0, 0.64, -3.74], [-9.716, 2.62, -3.74], [-9.716, 0.64, -3.74], [-3.239, 0.008, -1.87], [-3.239, 3.253, -1.87], [0.0, 0.008, -1.87], [0.0, 3.253, -1.87], [-9.716, 0.008, -1.87], [-9.716, 3.253, -1.87], [-6.478, 0.008, -1.87], [-6.478, 3.253, -1.87], [-4.858, 2.62, -0.935], [-4.858, 0.64, -0.935], [-1.619, 2.62, -0.935], [-1.619, 0.64, -0.935], [-11.336, 2.62, -0.935], [-11.336, 0.64, -0.935], [-8.097, 2.62, -0.935], [-8.097, 0.64, -0.935], [-1.619, 0.008, 0.935], [-1.619, 3.253, 0.935], [-11.336, 0.008, 0.935], [-11.336, 3.253, 0.935], [-8.097, 0.008, 0.935], [-8.097, 3.253, 0.935], [-4.858, 0.008, 0.935], [-4.858, 3.253, 0.935], [-3.239, 2.62, 1.87], [-3.239, 0.64, 1.87], [0.0, 2.62, 1.87], [0.0, 0.64, 1.87], [-9.716, 2.62, 1.87], [-9.716, 0.64, 1.87], [-6.478, 2.62, 1.87], [-6.478, 0.64, 1.87], [0.0, 0.008, 3.74], [0.0, 3.253, 3.74], [-9.716, 0.008, 3.74], [-9.716, 3.253, 3.74], [-6.478, 0.008, 3.74], [-6.478, 3.253, 3.74], [-3.239, 0.008, 3.74], [-3.239, 3.253, 3.74], [-1.621, 2.619, 4.649], [-1.621, 0.642, 4.664], [-11.333, 2.614, 4.65], [-11.331, 0.634, 4.68], [-8.1, 2.614, 4.658], [-8.1, 0.631, 4.694], [-4.855, 2.622, 4.658], [-4.859, 0.642, 4.673], [-1.64, 5.238, 6.523], [-11.307, 5.22, 6.537], [-4.848, 5.241, 6.533], [-8.121, 5.221, 6.56], [-1.622, 3.26, 6.518], [-11.312, 3.24, 6.527], [-4.844, 3.258, 6.536], [-8.124, 3.237, 6.54], [-6.478, 2.611, 7.395], [-12.952, 2.605, 7.389], [-12.951, 0.634, 7.423], [-6.481, 0.635, 7.464], [-3.221, 2.63, 7.459], [-9.727, 2.58, 7.47], [-3.241, 0.653, 7.486], [-9.721, 0.598, 7.568], [-0.024, 5.218, 9.26], [-12.937, 3.252, 9.252], [-6.5, 3.26, 9.268], [-6.427, 5.245, 9.317], [-3.176, 3.304, 9.335], [-3.216, 0.068, 9.379], [-9.741, 3.188, 9.371], [-9.76, 5.182, 9.449], [-4.844, 2.744, 10.168], [-8.09, 2.528, 10.182], [-1.582, 0.673, 10.242], [-4.851, 0.744, 10.266], [-1.538, 2.639, 10.27], [-11.394, 2.616, 10.29], [-8.056, 0.524, 10.33], [-11.428, 0.611, 10.339], [-12.596, 0.552, 12.128], [-7.546, 4.851, 12.127], [-4.941, 1.239, 12.259], [-2.204, 1.167, 12.459], [-2.374, 3.766, 12.489], [-12.718, 3.166, 12.5], [-5.041, 3.889, 12.52], [-10.064, 2.633, 12.559], [-10.11, 5.195, 12.573], [-7.457, 2.264, 12.612], [-6.232, 0.474, 14.458], [-3.626, 5.178, 14.405], [-0.988, 4.776, 14.498], [-11.452, 1.527, 14.519], [-3.62, 2.52, 14.498], [-8.814, 1.089, 14.498], [-8.773, 3.739, 14.565], [-11.4, 4.158, 14.524], [-1.036, 2.14, 14.522], [-6.19, 3.099, 14.622], [-4.94, 1.548, 16.544], [-2.306, 3.643, 16.513], [-10.118, 2.626, 16.544], [-7.474, 4.715, 16.577], [-12.703, 0.525, 16.588], [-4.854, 4.184, 16.547], [-2.353, 1.014, 16.564], [-10.1, 5.244, 16.583], [-7.545, 2.079, 16.57], [-12.69, 3.141, 16.565], [-3.613, 5.223, 18.635], [-1.034, 2.072, 18.601], [-8.808, 1.056, 18.625], [-6.205, 3.138, 18.581], [-11.404, 4.18, 18.627], [-3.606, 2.61, 18.603], [-1.04, 4.681, 18.622], [-8.804, 3.672, 18.609], [-6.205, 0.524, 18.611], [-11.403, 1.567, 18.622], [-2.352, 3.628, 20.685], [-12.679, 0.503, 20.712], [-7.523, 4.721, 20.683], [-4.877, 1.576, 20.644], [-10.104, 2.628, 20.645], [-2.27, 1.037, 20.682], [-12.72, 3.104, 20.664], [-7.494, 2.117, 20.642], [-4.952, 4.164, 20.65], [-10.102, 5.239, 20.668]]}, "structure_relaxed_in_r2scan": {"lattice_angstrom": [[0.0, 5.226, 0.0], [-12.955, 0.0, 0.0], [5.8, -0.519, 37.231]], "species": ["Zn", "Zn", "Zn", "Pd", "Zn", "Pd", "Pd", "Pd", "Zn", "Pd", "Pd", "Pd", "Zn", "Pd", "Pd", "Zn", "Pd", "Zn", "Zn", "Zn", "O", "O", "Zn", "Zn", "O", "O", "Zn", "Zn", "Zn", "O", "Zn", "O", "Zn", "O", "O", "Zn", "O", "Zn", "O", "Zn", "O", "O", "Zn", "Zn", "O", "O", "O", "O", "Zn", "Zn", "Zn", "Zn", "Zn", "O", "Zn", "O", "Zn", "O", "Zn", "O", "Zn", "O", "Zn", "O", "Zn", "O", "Zn", "O", "Zn", "O", "Zn", "O", "Zn", "O", "Zn", "O", "Zn", "O", "Zn", "O", "Zn", "O", "Zn", "O", "Zn", "O", "Zn", "O", "Zn", "O", "Zn", "O", "Zn", "O", "Zn", "O", "Zn", "O", "Zn", "O", "Zn", "O", "Zn", "O", "Zn", "O", "Zn", "O", "Zn", "O", "Zn", "O", "Zn", "O", "Zn", "O", "Zn", "Zn", "Zn", "Zn", "O", "O", "O", "O", "Zn", "Zn", "O", "O", "Zn", "Zn", "O", "O", "Zn", "O", "O", "Zn", "O", "Zn", "O", "Zn", "Zn", "Zn", "O", "O", "Zn", "Zn", "O", "O", "Zn", "Zn", "Zn", "Pd", "Zn", "Pd", "Pd", "Zn", "Pd", "Pd", "Pd", "Zn", "Pd", "Pd", "Pd", "Zn", "Pd", "Zn", "Zn", "Zn", "Zn", "Zn", "Zn", "Zn", "Zn", "Pd", "Pd", "Pd", "Pd", "Pd", "Zn", "Zn", "Zn", "Zn", "Zn", "Pd", "Pd", "Pd", "Pd", "Pd", "Zn", "Zn", "Zn", "Zn", "Zn", "Pd", "Pd", "Pd", "Pd", "Pd"], "cartesian_positions_angstrom": [[-9.402, 0.492, -14.64], [-4.254, 4.725, -14.538], [-1.651, 1.544, -14.536], [-11.991, 1.118, -14.567], [-12.008, 3.696, -14.505], [-4.192, 2.146, -14.5], [-1.69, 4.137, -14.523], [-6.842, 5.119, -14.487], [-6.83, 2.548, -14.407], [-9.437, 3.088, -14.446], [-10.658, 4.906, -12.627], [-0.359, 2.568, -12.566], [-0.33, 5.228, -12.572], [-8.251, 1.263, -12.527], [-2.974, 0.513, -12.527], [-5.563, 1.114, -12.519], [-5.392, 3.736, -12.451], [-8.143, 3.843, -12.273], [-2.841, 3.126, -12.176], [-10.753, 2.267, -12.14], [-1.71, 3.229, -10.336], [-11.306, 3.144, -10.314], [-1.687, 5.234, -10.306], [-4.775, 5.276, -10.292], [-8.104, 3.356, -10.257], [-4.847, 3.322, -10.191], [-11.328, 5.147, -10.212], [-8.098, 0.129, -10.183], [-0.05, 2.57, -9.456], [-0.027, 0.575, -9.374], [-6.477, 2.68, -9.379], [-6.43, 0.693, -9.335], [-9.678, 2.631, -9.324], [-9.748, 0.647, -9.261], [-3.218, 0.646, -9.245], [-3.27, 2.611, -9.285], [-0.008, 3.208, -7.555], [-0.015, 5.191, -7.486], [-6.487, 3.263, -7.468], [-6.463, 5.24, -7.475], [-9.722, 3.243, -7.452], [-3.236, 3.241, -7.42], [-3.238, 5.21, -7.404], [-9.72, 5.218, -7.404], [-8.086, 0.641, -6.53], [-11.367, 0.62, -6.534], [-1.598, 0.622, -6.522], [-4.865, 0.643, -6.514], [-11.363, 2.601, -6.564], [-1.597, 2.6, -6.545], [-8.091, 2.621, -6.535], [-4.877, 2.62, -6.532], [-4.86, 0.002, -4.658], [-4.86, 3.252, -4.66], [-1.617, -0.002, -4.659], [-1.614, 3.244, -4.675], [-11.34, -0.002, -4.665], [-11.339, 3.242, -4.687], [-8.093, 0.006, -4.666], [-8.098, 3.253, -4.664], [-6.478, 2.62, -3.74], [-6.478, 0.64, -3.74], [-3.239, 2.62, -3.74], [-3.239, 0.64, -3.74], [0.0, 2.62, -3.74], [0.0, 0.64, -3.74], [-9.716, 2.62, -3.74], [-9.716, 0.64, -3.74], [-3.239, 0.008, -1.87], [-3.239, 3.253, -1.87], [0.0, 0.008, -1.87], [0.0, 3.253, -1.87], [-9.716, 0.008, -1.87], [-9.716, 3.253, -1.87], [-6.478, 0.008, -1.87], [-6.478, 3.253, -1.87], [-4.858, 2.62, -0.935], [-4.858, 0.64, -0.935], [-1.619, 2.62, -0.935], [-1.619, 0.64, -0.935], [-11.336, 2.62, -0.935], [-11.336, 0.64, -0.935], [-8.097, 2.62, -0.935], [-8.097, 0.64, -0.935], [-1.619, 0.008, 0.935], [-1.619, 3.253, 0.935], [-11.336, 0.008, 0.935], [-11.336, 3.253, 0.935], [-8.097, 0.008, 0.935], [-8.097, 3.253, 0.935], [-4.858, 0.008, 0.935], [-4.858, 3.253, 0.935], [-3.239, 2.62, 1.87], [-3.239, 0.64, 1.87], [0.0, 2.62, 1.87], [0.0, 0.64, 1.87], [-9.716, 2.62, 1.87], [-9.716, 0.64, 1.87], [-6.478, 2.62, 1.87], [-6.478, 0.64, 1.87], [0.0, 0.008, 3.74], [0.0, 3.253, 3.74], [-9.716, 0.008, 3.74], [-9.716, 3.253, 3.74], [-6.478, 0.008, 3.74], [-6.478, 3.253, 3.74], [-3.239, 0.008, 3.74], [-3.239, 3.253, 3.74], [-1.622, 2.617, 4.659], [-1.621, 0.641, 4.658], [-11.333, 2.612, 4.659], [-11.331, 0.633, 4.673], [-8.101, 2.613, 4.666], [-8.1, 0.631, 4.686], [-4.854, 2.62, 4.667], [-4.859, 0.642, 4.664], [-1.638, 5.238, 6.532], [-11.312, 5.219, 6.545], [-4.852, 5.241, 6.536], [-8.123, 5.22, 6.564], [-1.625, 3.262, 6.513], [-11.314, 3.241, 6.52], [-4.845, 3.261, 6.53], [-8.127, 3.24, 6.533], [-6.48, 2.614, 7.405], [-12.954, 2.606, 7.402], [-12.952, 0.636, 7.419], [-6.483, 0.64, 7.45], [-3.223, 2.636, 7.476], [-9.731, 2.587, 7.484], [-3.246, 0.66, 7.468], [-9.724, 0.604, 7.553], [-0.029, 5.236, 9.283], [-12.934, 3.271, 9.242], [-6.508, 3.276, 9.259], [-6.438, 5.26, 9.325], [-3.186, 3.321, 9.335], [-3.238, 0.083, 9.38], [-9.744, 3.203, 9.368], [-9.766, 5.198, 9.456], [-4.857, 2.767, 10.189], [-8.09, 2.551, 10.203], [-1.606, 0.722, 10.197], [-4.864, 0.769, 10.248], [-1.533, 2.677, 10.288], [-11.402, 2.641, 10.309], [-8.066, 0.551, 10.315], [-11.426, 0.634, 10.332], [-12.574, 0.52, 12.167], [-7.531, 4.889, 12.14], [-4.924, 1.235, 12.266], [-2.169, 1.133, 12.448], [-2.357, 3.735, 12.513], [-12.714, 3.134, 12.521], [-5.035, 3.885, 12.534], [-10.073, 2.609, 12.575], [-10.1, 5.172, 12.56], [-7.441, 2.302, 12.625], [-6.218, 0.488, 14.446], [-3.617, 5.172, 14.405], [-0.981, 4.76, 14.495], [-11.44, 1.514, 14.518], [-3.617, 2.516, 14.489], [-8.8, 1.082, 14.499], [-8.778, 3.731, 14.563], [-11.394, 4.15, 14.532], [-1.035, 2.117, 14.535], [-6.185, 3.113, 14.641], [-4.933, 1.55, 16.536], [-2.304, 3.638, 16.506], [-10.112, 2.617, 16.54], [-7.471, 4.716, 16.563], [-12.699, 0.512, 16.581], [-4.853, 4.187, 16.556], [-2.352, 1.011, 16.558], [-10.093, 5.239, 16.585], [-7.537, 2.081, 16.577], [-12.686, 3.129, 16.568], [-3.607, 5.223, 18.63], [-1.035, 2.067, 18.596], [-8.803, 1.051, 18.627], [-6.202, 3.141, 18.589], [-11.402, 4.17, 18.628], [-3.605, 2.609, 18.602], [-1.036, 4.678, 18.625], [-8.802, 3.667, 18.607], [-6.202, 0.528, 18.611], [-11.404, 1.558, 18.624], [-2.35, 3.626, 20.696], [-12.681, 0.496, 20.723], [-7.52, 4.718, 20.685], [-4.877, 1.578, 20.656], [-10.103, 2.617, 20.652], [-2.27, 1.04, 20.673], [-12.724, 3.098, 20.669], [-7.49, 2.114, 20.643], [-4.944, 4.169, 20.647], [-10.103, 5.228, 20.664]]}}, {"contact_face": "(100)", "contact_strains_percent": [5.0, -4.6], "area_angstrom2": 67.7, "formula": "O64Pd29Zn97", "electron_barrier_eV": 0.0, "hole_barrier_eV": 2.5, "interface_energy_J_per_m2": 1.46, "k_mesh": [4, 4, 1], "largest_force_eV_per_angstrom": 0.081, "relaxation_settled": true, "thickest_mixed_layer_angstrom": 0.0, "contact_atoms": 62, "contact_atoms_over_3.6_angstrom_from_the_semiconductors": 39, "structure_from_the_learned_potential": {"lattice_angstrom": [[-6.478, 0.0, 0.0], [-3.239, -10.451, 0.0], [-1.691, 0.288, 35.595]], "species": ["Zn", "Zn", "Zn", "Zn", "Zn", "Zn", "Zn", "Pd", "Pd", "Pd", "Pd", "Pd", "Pd", "Pd", "Zn", "Zn", "Pd", "Zn", "Zn", "Zn", "Zn", "Zn", "Zn", "O", "O", "O", "O", "Zn", "Zn", "O", "O", "Zn", "O", "Zn", "O", "Zn", "Zn", "O", "Zn", "Zn", "O", "Zn", "O", "Zn", "O", "O", "O", "O", "O", "Zn", "Zn", "Zn", "Zn", "Zn", "O", "Zn", "O", "Zn", "O", "Zn", "O", "Zn", "O", "Zn", "O", "Zn", "O", "Zn", "O", "Zn", "O", "Zn", "O", "Zn", "O", "Zn", "O", "Zn", "O", "Zn", "O", "Zn", "O", "Zn", "O", "Zn", "O", "Zn", "O", "Zn", "O", "Zn", "O", "Zn", "O", "Zn", "O", "Zn", "O", "Zn", "O", "Zn", "O", "Zn", "O", "Zn", "O", "Zn", "O", "Zn", "O", "Zn", "O", "Zn", "O", "Zn", "O", "Zn", "Zn", "Zn", "Zn", "O", "O", "O", "O", "O", "O", "Zn", "O", "Zn", "O", "Zn", "Zn", "Zn", "Zn", "O", "Zn", "Zn", "O", "O", "O", "O", "O", "O", "Zn", "O", "Zn", "Zn", "Zn", "Zn", "Zn", "Zn", "Zn", "Zn", "Zn", "Pd", "Pd", "Pd", "Pd", "Pd", "Pd", "Pd", "Zn", "Zn", "Zn", "Zn", "Zn", "Zn", "Zn", "Pd", "Pd", "Pd", "Pd", "Pd", "Pd", "Pd", "Zn", "Zn", "Zn", "Zn", "Zn", "Zn", "Zn", "Pd", "Pd", "Pd", "Pd", "Pd", "Pd", "Pd"], "cartesian_positions_angstrom": [[-3.918, -4.119, -15.111], [-1.578, -2.572, -15.099], [-6.629, -10.123, -15.027], [-8.438, -7.128, -15.016], [-4.274, -8.667, -15.003], [-5.724, -1.061, -14.99], [-6.178, -5.598, -14.979], [-6.371, -7.933, -13.71], [-6.059, -3.235, -13.713], [-3.998, -6.471, -13.674], [-3.574, -1.944, -13.681], [-1.912, -4.736, -13.555], [-8.784, -9.306, -13.351], [-1.259, -0.4, -13.286], [-4.07, -4.138, -12.376], [-6.651, -10.082, -12.331], [-6.176, -5.565, -12.279], [-8.326, -7.115, -12.172], [-5.53, -1.37, -12.132], [-1.594, -2.692, -12.083], [-4.484, -8.326, -12.006], [-1.573, -0.098, -10.434], [-8.018, -5.164, -10.34], [-4.805, -7.354, -10.275], [-4.951, -1.89, -10.255], [-1.633, -2.076, -10.226], [-8.113, -7.178, -10.201], [-8.106, -10.343, -10.16], [-4.819, -5.367, -10.179], [-3.206, -4.609, -9.389], [-6.412, -9.855, -9.374], [-3.329, -2.609, -9.374], [-3.293, -9.853, -9.336], [-6.468, -7.86, -9.353], [-6.43, -4.631, -9.29], [-6.472, -2.657, -9.28], [-3.208, -7.871, -9.252], [-3.26, -2.005, -7.502], [-3.223, -0.027, -7.461], [-3.221, -5.223, -7.466], [-6.47, -7.238, -7.488], [-6.494, -0.029, -7.437], [-6.488, -1.999, -7.445], [-6.477, -5.261, -7.41], [-3.235, -7.204, -7.435], [-8.093, -9.833, -6.566], [-4.842, -4.605, -6.544], [-1.619, -4.599, -6.535], [-4.865, -9.828, -6.536], [-1.645, -2.619, -6.532], [-4.861, -2.624, -6.519], [-4.861, -7.847, -6.518], [-8.082, -7.85, -6.521], [-1.621, -5.222, -4.65], [-8.095, -7.203, -4.675], [-4.856, -5.221, -4.655], [-4.859, -7.2, -4.671], [-8.096, -10.443, -4.666], [-4.857, -1.972, -4.674], [-4.859, -10.452, -4.65], [-1.623, -1.979, -4.679], [-3.239, -7.831, -3.74], [-3.239, -9.811, -3.74], [-6.478, -7.831, -3.74], [-6.478, -9.811, -3.74], [-6.478, -2.605, -3.74], [-6.478, -4.585, -3.74], [-3.239, -2.605, -3.74], [-3.239, -4.585, -3.74], [-6.478, -5.218, -1.87], [-6.478, -7.198, -1.87], [-3.239, -5.218, -1.87], [-3.239, -7.198, -1.87], [-6.478, -10.444, -1.87], [-3.239, -1.973, -1.87], [-3.239, -10.444, -1.87], [-6.478, -1.973, -1.87], [-8.097, -7.831, -0.935], [-8.097, -9.811, -0.935], [-4.858, -7.831, -0.935], [-4.858, -9.811, -0.935], [-4.858, -2.605, -0.935], [-4.858, -4.585, -0.935], [-1.619, -2.605, -0.935], [-1.619, -4.585, -0.935], [-4.858, -5.218, 0.935], [-4.858, -7.198, 0.935], [-1.619, -5.218, 0.935], [-8.097, -7.198, 0.935], [-4.858, -10.444, 0.935], [-1.619, -1.973, 0.935], [-8.097, -10.444, 0.935], [-4.858, -1.973, 0.935], [-6.478, -7.831, 1.87], [-6.478, -9.811, 1.87], [-3.239, -7.831, 1.87], [-3.239, -9.811, 1.87], [-3.239, -2.605, 1.87], [-3.239, -4.585, 1.87], [-6.478, -2.605, 1.87], [-6.478, -4.585, 1.87], [-3.239, -5.218, 3.74], [-3.239, -7.198, 3.74], [-6.478, -5.218, 3.74], [-6.478, -7.198, 3.74], [-3.239, -10.444, 3.74], [-6.478, -1.973, 3.74], [-6.478, -10.444, 3.74], [-3.239, -1.973, 3.74], [-4.858, -7.826, 4.673], [-4.859, -9.805, 4.658], [-8.098, -7.825, 4.678], [-8.094, -9.806, 4.666], [-1.62, -2.614, 4.646], [-1.622, -4.592, 4.672], [-4.856, -2.6, 4.661], [-4.857, -4.579, 4.662], [-4.855, -5.236, 6.5], [-1.618, -0.003, 6.499], [-8.116, -5.239, 6.521], [-4.838, 0.006, 6.514], [-1.619, -1.983, 6.526], [-4.843, -1.978, 6.552], [-4.866, -7.214, 6.57], [-8.099, -7.218, 6.581], [-3.237, -9.792, 7.404], [-6.481, -4.61, 7.42], [-6.48, -2.638, 7.413], [-3.253, -4.613, 7.469], [-3.22, -2.636, 7.446], [-6.458, -9.836, 7.468], [-6.48, -7.86, 7.498], [-3.248, -7.816, 7.514], [-6.451, 0.022, 9.22], [-6.432, -5.304, 9.237], [-6.516, -1.964, 9.29], [-3.191, -0.017, 9.317], [-3.32, -5.228, 9.333], [-3.159, -2.007, 9.356], [-6.448, -7.274, 9.421], [-3.304, -7.226, 9.448], [-8.078, -9.748, 10.109], [-1.602, -4.699, 10.139], [-4.929, -4.449, 10.15], [-4.874, -2.441, 10.168], [-4.798, -9.957, 10.285], [-1.529, -2.739, 10.336], [-8.097, -7.738, 10.425], [-4.916, -8.004, 10.418], [-1.118, -0.593, 11.921], [-7.87, -5.335, 11.988], [-5.414, -4.077, 12.043], [-8.242, -9.866, 12.03], [-3.669, -6.726, 12.167], [-3.269, -2.272, 12.194], [-1.137, -3.044, 13.192], [-5.398, -1.584, 13.213], [-8.03, -7.592, 13.226], [-3.971, -8.98, 13.376], [-5.751, -6.146, 13.423], [-3.406, -4.582, 13.532], [-3.043, -0.08, 13.531], [-8.379, -9.769, 14.78], [-5.56, -3.831, 14.791], [-0.927, -0.815, 14.79], [-7.807, -5.328, 14.813], [-6.023, -8.314, 14.815], [-3.254, -2.318, 14.861], [-3.659, -6.827, 14.88], [-3.937, -9.05, 16.286], [-3.024, -0.078, 16.324], [-5.347, -1.566, 16.19], [-3.462, -4.576, 16.325], [-1.159, -3.075, 16.189], [-5.766, -6.077, 16.283], [-8.073, -7.57, 16.223], [-3.675, -6.823, 17.716], [-5.994, -8.308, 17.711], [-8.334, -9.79, 17.679], [-3.265, -2.329, 17.679], [-0.946, -0.835, 17.673], [-5.558, -3.821, 17.668], [-7.854, -5.322, 17.697], [-3.912, -9.069, 19.164], [-3.011, -0.084, 19.166], [-5.36, -1.554, 19.055], [-3.468, -4.587, 19.168], [-1.18, -3.067, 19.053], [-5.774, -6.079, 19.108], [-8.071, -7.574, 19.085]]}, "structure_relaxed_in_r2scan": {"lattice_angstrom": [[-6.478, 0.0, 0.0], [-3.239, -10.451, 0.0], [-1.694, 0.27, 35.562]], "species": ["Zn", "Zn", "Zn", "Zn", "Zn", "Zn", "Zn", "Pd", "Pd", "Pd", "Pd", "Pd", "Pd", "Pd", "Zn", "Zn", "Pd", "Zn", "Zn", "Zn", "Zn", "Zn", "Zn", "O", "O", "O", "O", "Zn", "Zn", "O", "O", "Zn", "O", "Zn", "O", "Zn", "Zn", "O", "Zn", "Zn", "O", "Zn", "O", "Zn", "O", "O", "O", "O", "O", "Zn", "Zn", "Zn", "Zn", "Zn", "O", "Zn", "O", "Zn", "O", "Zn", "O", "Zn", "O", "Zn", "O", "Zn", "O", "Zn", "O", "Zn", "O", "Zn", "O", "Zn", "O", "Zn", "O", "Zn", "O", "Zn", "O", "Zn", "O", "Zn", "O", "Zn", "O", "Zn", "O", "Zn", "O", "Zn", "O", "Zn", "O", "Zn", "O", "Zn", "O", "Zn", "O", "Zn", "O", "Zn", "O", "Zn", "O", "Zn", "O", "Zn", "O", "Zn", "O", "Zn", "O", "Zn", "O", "Zn", "Zn", "Zn", "Zn", "O", "O", "O", "O", "O", "O", "Zn", "O", "Zn", "O", "Zn", "Zn", "Zn", "Zn", "O", "Zn", "Zn", "O", "O", "O", "O", "O", "O", "Zn", "O", "Zn", "Zn", "Zn", "Zn", "Zn", "Zn", "Zn", "Zn", "Zn", "Pd", "Pd", "Pd", "Pd", "Pd", "Pd", "Pd", "Zn", "Zn", "Zn", "Zn", "Zn", "Zn", "Zn", "Pd", "Pd", "Pd", "Pd", "Pd", "Pd", "Pd", "Zn", "Zn", "Zn", "Zn", "Zn", "Zn", "Zn", "Pd", "Pd", "Pd", "Pd", "Pd", "Pd", "Pd"], "cartesian_positions_angstrom": [[-3.92, -4.106, -15.104], [-1.563, -2.554, -15.072], [-6.639, -10.096, -15.023], [-8.454, -7.093, -14.997], [-4.292, -8.642, -14.979], [-5.713, -1.036, -14.964], [-6.175, -5.569, -14.997], [-6.388, -7.888, -13.702], [-6.04, -3.232, -13.704], [-4.012, -6.454, -13.634], [-3.565, -1.918, -13.667], [-1.902, -4.73, -13.558], [-8.787, -9.278, -13.347], [-1.258, -0.371, -13.258], [-4.046, -4.114, -12.39], [-6.66, -10.056, -12.348], [-6.186, -5.526, -12.282], [-8.319, -7.089, -12.164], [-5.527, -1.354, -12.131], [-1.581, -2.67, -12.091], [-4.493, -8.319, -12.002], [-1.564, -0.087, -10.475], [-7.996, -5.137, -10.368], [-4.806, -7.336, -10.256], [-4.956, -1.847, -10.226], [-1.63, -2.059, -10.207], [-8.123, -7.148, -10.174], [-8.107, -10.31, -10.164], [-4.815, -5.345, -10.216], [-3.197, -4.593, -9.4], [-6.406, -9.838, -9.38], [-3.332, -2.59, -9.396], [-3.3, -9.834, -9.33], [-6.472, -7.842, -9.369], [-6.418, -4.612, -9.28], [-6.472, -2.641, -9.282], [-3.214, -7.853, -9.251], [-3.26, -1.999, -7.5], [-3.221, -0.019, -7.488], [-3.219, -5.212, -7.494], [-6.471, -7.233, -7.479], [-6.497, -0.024, -7.452], [-6.489, -1.99, -7.429], [-6.474, -5.258, -7.424], [-3.237, -7.192, -7.419], [-8.091, -9.83, -6.567], [-4.837, -4.601, -6.543], [-1.619, -4.597, -6.536], [-4.867, -9.825, -6.532], [-1.648, -2.618, -6.54], [-4.86, -2.62, -6.526], [-4.863, -7.846, -6.522], [-8.084, -7.848, -6.528], [-1.622, -5.222, -4.661], [-8.095, -7.203, -4.67], [-4.854, -5.221, -4.666], [-4.86, -7.2, -4.665], [-8.095, -10.442, -4.677], [-4.857, -1.971, -4.668], [-4.859, -10.452, -4.659], [-1.623, -1.979, -4.674], [-3.239, -7.831, -3.74], [-3.239, -9.811, -3.74], [-6.478, -7.831, -3.74], [-6.478, -9.811, -3.74], [-6.478, -2.605, -3.74], [-6.478, -4.585, -3.74], [-3.239, -2.605, -3.74], [-3.239, -4.585, -3.74], [-6.478, -5.218, -1.87], [-6.478, -7.198, -1.87], [-3.239, -5.218, -1.87], [-3.239, -7.198, -1.87], [-6.478, -10.444, -1.87], [-3.239, -1.973, -1.87], [-3.239, -10.444, -1.87], [-6.478, -1.973, -1.87], [-8.097, -7.831, -0.935], [-8.097, -9.811, -0.935], [-4.858, -7.831, -0.935], [-4.858, -9.811, -0.935], [-4.858, -2.605, -0.935], [-4.858, -4.585, -0.935], [-1.619, -2.605, -0.935], [-1.619, -4.585, -0.935], [-4.858, -5.218, 0.935], [-4.858, -7.198, 0.935], [-1.619, -5.218, 0.935], [-8.097, -7.198, 0.935], [-4.858, -10.444, 0.935], [-1.619, -1.973, 0.935], [-8.097, -10.444, 0.935], [-4.858, -1.973, 0.935], [-6.478, -7.831, 1.87], [-6.478, -9.811, 1.87], [-3.239, -7.831, 1.87], [-3.239, -9.811, 1.87], [-3.239, -2.605, 1.87], [-3.239, -4.585, 1.87], [-6.478, -2.605, 1.87], [-6.478, -4.585, 1.87], [-3.239, -5.218, 3.74], [-3.239, -7.198, 3.74], [-6.478, -5.218, 3.74], [-6.478, -7.198, 3.74], [-3.239, -10.444, 3.74], [-6.478, -1.973, 3.74], [-6.478, -10.444, 3.74], [-3.239, -1.973, 3.74], [-4.858, -7.829, 4.681], [-4.859, -9.807, 4.654], [-8.098, -7.827, 4.688], [-8.094, -9.809, 4.665], [-1.62, -2.617, 4.656], [-1.622, -4.595, 4.669], [-4.856, -2.6, 4.672], [-4.857, -4.58, 4.657], [-4.853, -5.236, 6.506], [-1.619, -0.006, 6.505], [-8.117, -5.241, 6.53], [-4.84, 0.007, 6.526], [-1.621, -1.986, 6.525], [-4.844, -1.979, 6.554], [-4.867, -7.214, 6.565], [-8.1, -7.22, 6.582], [-3.24, -9.787, 7.397], [-6.48, -4.607, 7.407], [-6.482, -2.637, 7.436], [-3.254, -4.612, 7.466], [-3.221, -2.635, 7.47], [-6.456, -9.836, 7.462], [-6.478, -7.862, 7.515], [-3.251, -7.81, 7.537], [-6.466, 0.047, 9.231], [-6.43, -5.298, 9.24], [-6.517, -1.944, 9.292], [-3.19, -0.0, 9.335], [-3.323, -5.218, 9.354], [-3.156, -1.991, 9.355], [-6.446, -7.267, 9.419], [-3.305, -7.216, 9.447], [-8.082, -9.726, 10.094], [-1.599, -4.681, 10.114], [-4.934, -4.412, 10.124], [-4.869, -2.411, 10.179], [-4.804, -9.936, 10.296], [-1.524, -2.73, 10.366], [-8.093, -7.724, 10.446], [-4.924, -7.98, 10.476], [-1.111, -0.597, 11.936], [-7.852, -5.329, 11.982], [-5.407, -4.073, 12.038], [-8.28, -9.874, 12.023], [-3.629, -6.717, 12.189], [-3.255, -2.256, 12.217], [-1.122, -3.054, 13.16], [-5.39, -1.586, 13.205], [-8.007, -7.616, 13.197], [-3.977, -8.967, 13.358], [-5.735, -6.164, 13.373], [-3.399, -4.556, 13.514], [-3.06, -0.038, 13.514], [-8.399, -9.776, 14.756], [-5.564, -3.825, 14.754], [-0.936, -0.829, 14.752], [-7.798, -5.325, 14.778], [-6.014, -8.296, 14.809], [-3.264, -2.298, 14.851], [-3.664, -6.815, 14.873], [-3.937, -9.052, 16.266], [-3.027, -0.072, 16.312], [-5.353, -1.561, 16.172], [-3.464, -4.573, 16.297], [-1.166, -3.066, 16.151], [-5.771, -6.064, 16.256], [-8.074, -7.574, 16.189], [-3.682, -6.816, 17.699], [-5.999, -8.304, 17.696], [-8.342, -9.792, 17.667], [-3.262, -2.326, 17.661], [-0.949, -0.83, 17.668], [-5.566, -3.809, 17.64], [-7.854, -5.315, 17.66], [-3.924, -9.051, 19.162], [-3.015, -0.077, 19.175], [-5.349, -1.563, 19.047], [-3.474, -4.576, 19.143], [-1.18, -3.063, 19.03], [-5.773, -6.08, 19.095], [-8.08, -7.558, 19.06]]}}, {"contact_face": "(101)", "contact_strains_percent": [5.2, -5.4], "area_angstrom2": 50.8, "formula": "O48Pd24Zn72", "electron_barrier_eV": 0.41, "hole_barrier_eV": 2.09, "interface_energy_J_per_m2": 1.37, "k_mesh": [6, 4, 1], "largest_force_eV_per_angstrom": 0.066, "relaxation_settled": true, "thickest_mixed_layer_angstrom": 0.0, "contact_atoms": 48, "contact_atoms_over_3.6_angstrom_from_the_semiconductors": 32, "structure_from_the_learned_potential": {"lattice_angstrom": [[0.0, 5.226, 0.0], [-9.716, 0.0, 0.0], [-2.8, 2.2, 35.992]], "species": ["Zn", "Zn", "Zn", "Zn", "Pd", "Pd", "Pd", "Pd", "Pd", "Pd", "Pd", "Pd", "Zn", "Zn", "Zn", "Zn", "O", "O", "Zn", "Zn", "O", "Zn", "Zn", "O", "O", "O", "Zn", "Zn", "O", "Zn", "O", "Zn", "O", "Zn", "O", "O", "O", "Zn", "Zn", "Zn", "Zn", "O", "Zn", "O", "Zn", "O", "Zn", "O", "Zn", "O", "Zn", "O", "Zn", "O", "Zn", "O", "Zn", "O", "Zn", "O", "Zn", "O", "Zn", "O", "Zn", "O", "Zn", "O", "Zn", "O", "Zn", "O", "Zn", "O", "Zn", "O", "Zn", "O", "Zn", "O", "Zn", "O", "Zn", "O", "Zn", "O", "Zn", "O", "Zn", "Zn", "Zn", "O", "O", "O", "Zn", "O", "Zn", "O", "Zn", "O", "Zn", "Zn", "O", "O", "O", "Zn", "Zn", "O", "Zn", "Zn", "O", "O", "Zn", "Zn", "Zn", "Zn", "Pd", "Pd", "Pd", "Pd", "Pd", "Pd", "Pd", "Pd", "Zn", "Zn", "Zn", "Zn", "Zn", "Zn", "Zn", "Zn", "Pd", "Pd", "Pd", "Pd", "Zn", "Zn", "Zn", "Zn", "Pd", "Pd", "Pd", "Pd"], "cartesian_positions_angstrom": [[-0.18, 0.293, -14.82], [-2.672, 4.245, -14.766], [-7.485, 1.572, -14.749], [-5.053, 2.924, -14.757], [-5.075, 0.312, -14.716], [-2.67, 1.69, -14.678], [-7.508, 4.17, -14.658], [-0.246, 2.932, -14.48], [-1.554, 5.208, -12.722], [-8.756, 0.947, -12.62], [-6.3, 2.327, -12.615], [-4.003, 3.826, -12.557], [-6.38, 5.012, -12.524], [-3.914, 1.184, -12.49], [-8.662, 3.527, -12.238], [-1.554, 2.561, -12.183], [-1.612, 3.159, -10.273], [-8.162, 3.318, -10.274], [-8.09, 0.092, -10.257], [-4.845, 5.188, -10.219], [-4.834, 3.256, -10.226], [-1.602, 5.153, -10.208], [-6.496, 2.644, -9.422], [-6.46, 0.656, -9.334], [-3.225, 0.606, -9.324], [-0.007, 0.623, -9.299], [-3.253, 2.587, -9.321], [-9.711, 2.598, -9.296], [-6.488, 3.238, -7.515], [-6.478, 5.214, -7.454], [-3.234, 3.23, -7.462], [-3.241, 5.205, -7.428], [-0.002, 3.234, -7.45], [-9.712, 5.208, -7.415], [-4.863, 0.629, -6.541], [-8.088, 0.63, -6.534], [-1.622, 0.623, -6.529], [-4.878, 2.613, -6.552], [-8.079, 2.611, -6.536], [-1.624, 2.601, -6.519], [-4.859, 0.003, -4.66], [-4.86, 3.247, -4.685], [-1.62, 0.001, -4.65], [-1.619, 3.249, -4.666], [-8.096, 0.003, -4.656], [-8.095, 3.249, -4.676], [-6.478, 2.62, -3.74], [-6.478, 0.64, -3.74], [-3.239, 2.62, -3.74], [-3.239, 0.64, -3.74], [0.0, 2.62, -3.74], [0.0, 0.64, -3.74], [-3.239, 0.008, -1.87], [-3.239, 3.253, -1.87], [0.0, 0.008, -1.87], [0.0, 3.253, -1.87], [-6.478, 0.008, -1.87], [-6.478, 3.253, -1.87], [-4.858, 2.62, -0.935], [-4.858, 0.64, -0.935], [-1.619, 2.62, -0.935], [-1.619, 0.64, -0.935], [-8.097, 2.62, -0.935], [-8.097, 0.64, -0.935], [-1.619, 0.008, 0.935], [-1.619, 3.253, 0.935], [-8.097, 0.008, 0.935], [-8.097, 3.253, 0.935], [-4.858, 0.008, 0.935], [-4.858, 3.253, 0.935], [-3.239, 2.62, 1.87], [-3.239, 0.64, 1.87], [0.0, 2.62, 1.87], [0.0, 0.64, 1.87], [-6.478, 2.62, 1.87], [-6.478, 0.64, 1.87], [0.0, 0.008, 3.74], [0.0, 3.253, 3.74], [-6.478, 0.008, 3.74], [-6.478, 3.253, 3.74], [-3.239, 0.008, 3.74], [-3.239, 3.253, 3.74], [-1.617, 2.618, 4.658], [-1.618, 0.638, 4.675], [-8.098, 2.617, 4.662], [-8.099, 0.635, 4.685], [-4.859, 2.616, 4.651], [-4.858, 0.638, 4.665], [-4.862, 5.218, 6.519], [-1.601, 5.227, 6.535], [-8.115, 5.228, 6.552], [-4.858, 3.239, 6.528], [-8.1, 3.244, 6.541], [-1.605, 3.246, 6.537], [-3.232, 2.602, 7.415], [-3.24, 0.627, 7.449], [-6.478, 2.596, 7.428], [-6.471, 0.62, 7.463], [-9.711, 2.605, 7.46], [-0.01, 0.628, 7.514], [-3.229, 5.225, 9.296], [-6.486, 5.202, 9.322], [-3.245, 3.249, 9.298], [-6.466, 3.222, 9.32], [-9.687, 3.268, 9.344], [-0.015, 5.258, 9.417], [-4.842, 2.56, 10.212], [-8.072, 0.63, 10.228], [-8.074, 2.564, 10.233], [-1.612, 2.717, 10.247], [-4.845, 0.562, 10.275], [-1.677, 0.72, 10.273], [-4.743, 5.151, 12.17], [-2.146, 0.901, 12.24], [-7.12, 3.773, 12.476], [-9.587, 2.375, 12.532], [-7.208, 1.189, 12.557], [-9.509, 4.917, 12.603], [-2.269, 3.553, 12.632], [-4.779, 2.576, 12.72], [-3.539, 0.549, 14.482], [-5.991, 4.559, 14.631], [-1.127, 1.821, 14.68], [-8.425, 3.199, 14.72], [-1.144, 4.472, 14.746], [-8.443, 0.59, 14.749], [-6.065, 1.918, 14.77], [-3.561, 3.189, 14.83], [-2.588, 1.666, 16.837], [-0.155, 2.968, 16.858], [-4.975, 0.392, 16.805], [-7.423, 4.297, 16.853], [-2.606, 4.314, 16.95], [-0.173, 0.361, 16.952], [-5.044, 3.014, 16.939], [-7.46, 1.681, 16.944], [-1.612, 5.308, 19.178], [-8.878, 1.405, 19.132], [-4.002, 4.029, 19.16], [-6.429, 2.733, 19.129], [-1.546, 2.686, 19.041], [-8.852, 4.019, 19.059], [-3.984, 1.384, 19.048], [-6.416, 5.333, 19.027]]}, "structure_relaxed_in_r2scan": {"lattice_angstrom": [[0.0, 5.226, 0.0], [-9.716, 0.0, 0.0], [-2.764, 2.112, 35.978]], "species": ["Zn", "Zn", "Zn", "Zn", "Pd", "Pd", "Pd", "Pd", "Pd", "Pd", "Pd", "Pd", "Zn", "Zn", "Zn", "Zn", "O", "O", "Zn", "Zn", "O", "Zn", "Zn", "O", "O", "O", "Zn", "Zn", "O", "Zn", "O", "Zn", "O", "Zn", "O", "O", "O", "Zn", "Zn", "Zn", "Zn", "O", "Zn", "O", "Zn", "O", "Zn", "O", "Zn", "O", "Zn", "O", "Zn", "O", "Zn", "O", "Zn", "O", "Zn", "O", "Zn", "O", "Zn", "O", "Zn", "O", "Zn", "O", "Zn", "O", "Zn", "O", "Zn", "O", "Zn", "O", "Zn", "O", "Zn", "O", "Zn", "O", "Zn", "O", "Zn", "O", "Zn", "O", "Zn", "Zn", "Zn", "O", "O", "O", "Zn", "O", "Zn", "O", "Zn", "O", "Zn", "Zn", "O", "O", "O", "Zn", "Zn", "O", "Zn", "Zn", "O", "O", "Zn", "Zn", "Zn", "Zn", "Pd", "Pd", "Pd", "Pd", "Pd", "Pd", "Pd", "Pd", "Zn", "Zn", "Zn", "Zn", "Zn", "Zn", "Zn", "Zn", "Pd", "Pd", "Pd", "Pd", "Zn", "Zn", "Zn", "Zn", "Pd", "Pd", "Pd", "Pd"], "cartesian_positions_angstrom": [[-0.18, 0.286, -14.821], [-2.669, 4.232, -14.768], [-7.482, 1.559, -14.764], [-5.04, 2.907, -14.769], [-5.067, 0.29, -14.7], [-2.661, 1.684, -14.657], [-7.503, 4.156, -14.65], [-0.244, 2.929, -14.482], [-1.549, 5.191, -12.716], [-8.769, 0.961, -12.631], [-6.318, 2.343, -12.65], [-4.022, 3.826, -12.554], [-6.402, 5.03, -12.52], [-3.919, 1.175, -12.499], [-8.663, 3.536, -12.249], [-1.546, 2.557, -12.19], [-1.609, 3.17, -10.267], [-8.166, 3.348, -10.26], [-8.104, 0.12, -10.277], [-4.838, 5.212, -10.234], [-4.82, 3.278, -10.216], [-1.591, 5.157, -10.2], [-6.498, 2.663, -9.448], [-6.46, 0.673, -9.343], [-3.217, 0.611, -9.317], [-0.005, 0.634, -9.277], [-3.243, 2.592, -9.33], [-9.706, 2.607, -9.302], [-6.486, 3.246, -7.518], [-6.477, 5.223, -7.479], [-3.232, 3.232, -7.454], [-3.24, 5.207, -7.438], [-0.003, 3.238, -7.436], [-9.707, 5.211, -7.418], [-4.864, 0.633, -6.538], [-8.081, 0.635, -6.527], [-1.622, 0.625, -6.52], [-4.88, 2.616, -6.562], [-8.076, 2.615, -6.544], [-1.623, 2.602, -6.522], [-4.86, 0.003, -4.67], [-4.86, 3.247, -4.68], [-1.62, -0.0, -4.656], [-1.62, 3.249, -4.658], [-8.094, 0.002, -4.663], [-8.095, 3.249, -4.671], [-6.478, 2.62, -3.74], [-6.478, 0.64, -3.74], [-3.239, 2.62, -3.74], [-3.239, 0.64, -3.74], [0.0, 2.62, -3.74], [0.0, 0.64, -3.74], [-3.239, 0.008, -1.87], [-3.239, 3.253, -1.87], [0.0, 0.008, -1.87], [0.0, 3.253, -1.87], [-6.478, 0.008, -1.87], [-6.478, 3.253, -1.87], [-4.858, 2.62, -0.935], [-4.858, 0.64, -0.935], [-1.619, 2.62, -0.935], [-1.619, 0.64, -0.935], [-8.097, 2.62, -0.935], [-8.097, 0.64, -0.935], [-1.619, 0.008, 0.935], [-1.619, 3.253, 0.935], [-8.097, 0.008, 0.935], [-8.097, 3.253, 0.935], [-4.858, 0.008, 0.935], [-4.858, 3.253, 0.935], [-3.239, 2.62, 1.87], [-3.239, 0.64, 1.87], [0.0, 2.62, 1.87], [0.0, 0.64, 1.87], [-6.478, 2.62, 1.87], [-6.478, 0.64, 1.87], [0.0, 0.008, 3.74], [0.0, 3.253, 3.74], [-6.478, 0.008, 3.74], [-6.478, 3.253, 3.74], [-3.239, 0.008, 3.74], [-3.239, 3.253, 3.74], [-1.617, 2.617, 4.666], [-1.618, 0.638, 4.669], [-8.098, 2.616, 4.671], [-8.099, 0.634, 4.68], [-4.859, 2.613, 4.657], [-4.858, 0.637, 4.658], [-4.86, 5.218, 6.523], [-1.6, 5.23, 6.542], [-8.117, 5.23, 6.562], [-4.861, 3.241, 6.52], [-8.103, 3.247, 6.537], [-1.603, 3.25, 6.53], [-3.231, 2.603, 7.42], [-3.24, 0.631, 7.438], [-6.48, 2.596, 7.439], [-6.47, 0.621, 7.453], [-9.713, 2.611, 7.482], [-0.011, 0.634, 7.512], [-3.227, 5.232, 9.306], [-6.481, 5.205, 9.33], [-3.246, 3.258, 9.278], [-6.464, 3.223, 9.315], [-9.693, 3.282, 9.351], [-0.025, 5.272, 9.438], [-4.838, 2.563, 10.208], [-8.068, 0.645, 10.205], [-8.072, 2.577, 10.248], [-1.627, 2.739, 10.263], [-4.845, 0.574, 10.259], [-1.684, 0.747, 10.268], [-4.755, 5.173, 12.18], [-2.159, 0.924, 12.26], [-7.113, 3.763, 12.484], [-9.588, 2.401, 12.527], [-7.211, 1.184, 12.578], [-9.525, 4.945, 12.636], [-2.275, 3.576, 12.641], [-4.772, 2.587, 12.717], [-3.55, 0.582, 14.489], [-6.001, 4.592, 14.616], [-1.136, 1.853, 14.668], [-8.436, 3.243, 14.704], [-1.166, 4.51, 14.768], [-8.458, 0.634, 14.772], [-6.08, 1.949, 14.773], [-3.575, 3.222, 14.829], [-2.591, 1.66, 16.825], [-0.16, 2.96, 16.848], [-4.971, 0.387, 16.798], [-7.42, 4.307, 16.839], [-2.601, 4.3, 16.95], [-0.173, 0.355, 16.96], [-5.047, 3.008, 16.928], [-7.474, 1.7, 16.949], [-1.606, 5.27, 19.174], [-8.863, 1.36, 19.136], [-3.984, 3.993, 19.159], [-6.404, 2.706, 19.132], [-1.528, 2.65, 19.036], [-8.822, 3.969, 19.049], [-3.975, 1.357, 19.038], [-6.398, 5.302, 19.014]]}}], "notes_on_the_results": {"notes": ["at electron barriers under 0.37 eV the Fermi level is inside r²SCAN's own conduction band, whose electrons may hold the barrier up", "the search could add or remove atoms at the chemical potentials given, as if from a reservoir, and the interface energy includes what that gained; had the two crystals been their only source, with pure elements left over, the same cells would give 1.53 J/m², or less if those elements reacted in turn"]}, "run_times": ["structure search with the learned potential PET-MAD, 4 runs (144 to 198 atoms): 492 to 1,063 s each on 16 vCPUs (AMD EPYC, Intel Xeon).", "r²SCAN relaxation in our DFT code, 3 runs (144 to 198 atoms): 211 to 310 s each on 16 vCPUs (AMD EPYC).", "r²SCAN single point in our DFT code (198 atoms): 1,157 s on 16 vCPUs (AMD EPYC).", "r²SCAN single point in our DFT code, 2 runs (144 to 190 atoms): 304 to 435 s each on 16 vCPUs (AMD EPYC, Intel Xeon)."]}